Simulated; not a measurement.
{"formula": "Na2LiBr3", "space_group": "C2/m", "property": "relaxed structure and formation energy", "method": {"name": "r²SCAN+rVV10", "program": "dft"}, "notes": ["A learned potential took the relaxation's first steps, and DFT finished it. No distortion of lower symmetry was looked for, except any that an order of spins or orbitals brings, so the crystal may be unstable against one.", "The hull is built from a list of measured and predicted phases of these elements, in the same method. Most of those were relaxed by a learned potential and then loosely by DFT, which in a few left the potential's cell as it was.", "A label such as Na1 counts that element's sites, in the structure's order.", "The formation energy is relative to bcc Na, bcc Li and solid Br₂.", "Our list of phases has no other structure of this formula, so none was compared.", "The gap of a halide in r²SCAN+rVV10 is typically 25 to 35% too narrow, by our tests."], "structure": {"cell": {"a": 7.038, "b": 12.196, "c": 7.058, "beta": 109.42}, "sites": [["Na", "2a", 0, 0, 0], ["Na", "2d", 0, 0.5, 0.5], ["Na", "4g", 0, 0.3358, 0], ["Li", "4h", 0, 0.1685, 0.5], ["Br", "4i", 0.2351, 0, 0.738], ["Br", "8j", 0.2484, 0.1723, 0.2634]], "relaxed_in": "r²SCAN+rVV10", "before_relaxation": {"source": "a calculated one from the Alexandria database", "space_group": "C2/m", "cell": {"a": 7.164, "b": 12.433, "c": 7.204, "beta": 109.41}, "sites": [["Na", "2a", 0, 0, 0], ["Na", "2d", 0, 0.5, 0.5], ["Na", "4g", 0, 0.3356, 0], ["Li", "4h", 0, 0.1695, 0.5], ["Br", "4i", 0.2343, 0, 0.7382], ["Br", "8j", 0.2481, 0.1729, 0.2651]]}}, "values": {"formation_energy_eV_per_atom": -1.768, "energy_above_hull_meV_per_atom": 11, "cohesive_energy_eV_per_atom": 3.16, "band_gap_eV": 5.19, "gap_is_direct": true, "least_direct_gap_eV": 5.19, "density_g_per_cm3": 3.4, "volume_Å3_per_atom": 23.81, "magnetic_order": "none", "dimensions_of_bonding": 3, "is_polar": false, "nearest_neighbours_Å": {"Li–Br": 2.78, "Na–Br": 2.86}, "neighbours": {"Na1": "6 Br (2 at 2.86 and 4 at 2.96 Å) [NaBr₆ octahedron, angles 87 to 93°]", "Na2": "6 Br (4 at 2.89 and 2 at 2.90 Å) [NaBr₆ octahedron, angles 87 to 93°]", "Na3": "6 Br (2 at 2.89, 2 at 2.94 and 2 at 2.97 Å) [NaBr₆ octahedron, angles 86 to 94°]", "Li": "6 Br (2 at 2.78, 2 at 2.79 and 2 at 2.82 Å) [LiBr₆ octahedron]", "Br1": "2 Li at 2.82 Å and 4 Na (1 at 2.86, 1 at 2.90 and 2 at 2.94 Å)", "Br2": "2 Li at 2.78 and 2.79 Å and 4 Na (2 at 2.89, 1 at 2.96 and 1 at 2.97 Å)"}, "lowest_mixture_of_other_formulas": [{"formula": "NaBr", "space_group": "Fm-3m", "share_of_atoms": 0.667, "formation_energy_eV_per_atom": -1.8, "structure_is_from": "the Materials Project"}, {"formula": "LiBr", "space_group": "Fm-3m", "share_of_atoms": 0.333, "formation_energy_eV_per_atom": -1.736, "structure_is_from": "the Materials Project"}], "energy_above_that_mixture_meV_per_atom": 11}, "notes_on_the_results": {"notes": ["Through their 6 Br, Na1 and Na3 each share edges with 8 Na and 4 Li, and corners with 2 Na (Na–Br–Na 176°) and 4 Li. Through its 6 Br, Na2 shares edges with 6 Na and 6 Li, and corners with 6 Na (Na–Br–Na 176°). Through its 6 Br, Li shares edges with 9 Na and 3 Li, and corners with 6 Na.", "The relaxed crystal is itself among the listed phases, one from Alexandria.", "No moments survive from a start with parallel spins.", "The band gap is direct, at Γ."], "on_the_method": {"known_error": "On compounds with a large volume per atom in our tests, it missed measured formation enthalpies by 0.06 eV per atom and volumes by 1.7% on average. Its competing phases and elements may have used any of our builds. Put on one zero, their energies agreed within 0.13 meV per atom in nine of ten, but about one magnetic run in fifty ended in another state."}}, "run_times": {"relaxation_and_ground_state": ["The learned potential PET-MAD, first guess at the structure, which DFT may not use (12 atoms): 12 s on 4 vCPUs (Intel Xeon).", "r²SCAN+rVV10 single point (12 atoms, 36 k-points, spin-polarised): 14 s on 4 vCPUs (Intel Xeon).", "r²SCAN+rVV10 single point (12 atoms, 135 k-points): 12 s on 16 vCPUs (Intel Xeon).", "r²SCAN+rVV10 relaxation (12 atoms, 36 k-points, 4 steps): 8 s on 16 vCPUs (Intel Xeon).", "r²SCAN+rVV10 single point with band energies (12 atoms, 36 k-points, bands at 64 k-points): 6 s on 16 vCPUs (Intel Xeon).", "r²SCAN+rVV10 single point with band energies (12 atoms, 36 k-points, bands at 11 k-points): 11 s on 4 vCPUs (Intel Xeon).", "Together these used 9.4 vCPU-minutes."]}}